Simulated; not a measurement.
{"formula": "La6CoAg2N", "space_group": "P2_1/c", "property": "electric field gradients and quadrupole couplings", "method": {"name": "r²SCAN", "program": "dft", "known_error": "In our tests on 74 crystals, none a known magnet or with a U, 83 quadrupole couplings lay typically 10% from the measured ones, but small ones can be far off, and in four salts with nearly degenerate d orbitals Fe's Mössbauer splittings were mostly 1.6 to 3 times too large."}, "notes": ["The gradients are for atoms at rest. Vzz is the tensor's principal value of largest size. A coupling is the size of eQVzz/h, for the isotope's tabulated quadrupole moment Q (Stone, IAEA, INDC(NDS)-0833, 2021). A site's number counts its element's sites in the structure's order.", "The gradients are those of the magnetic state, whose order, uneven filling of the orbitals or slight distortion can give a site a gradient or an asymmetry that the structure's symmetry forbids. Where it makes a site's atoms differ, the largest is given. An NQR line leaves out the hyperfine field of that order, which would split it."], "caution": "Some of these results are doubtful; see the notes after them.", "structure": {"cell": {"a": 7.038, "b": 7.515, "c": 12.482, "beta": 122.55}, "sites": [["La", "4e", 0.1471, 0.2004, 0.4503], ["La", "4e", 0.2706, 0.7088, 0.4494], ["La", "4e", 0.3721, 0.0204, 0.2638], ["Co", "2a", 0, 0, 0], ["Ag", "4e", 0.2047, 0.0787, 0.7483], ["N", "2d", 0.5, 0, 0.5]], "relaxed_in": "r²SCAN", "starting_structure": "a calculated one from the Alexandria database"}, "values": {"sites": {"La1": {"Vzz_1e21_V_per_m2": -10.7, "asymmetry": 0.54, "isotope": "139La", "quadrupole_coupling_size_MHz": 53.4, "highest_NQR_line_MHz": 11.1}, "La2": {"Vzz_1e21_V_per_m2": -16.3, "asymmetry": 0.64, "isotope": "139La", "quadrupole_coupling_size_MHz": 81.4, "highest_NQR_line_MHz": 16.7}, "La3": {"Vzz_1e21_V_per_m2": -14.7, "asymmetry": 0.7, "isotope": "139La", "quadrupole_coupling_size_MHz": 73.1, "highest_NQR_line_MHz": 14.8}, "Co": {"Vzz_1e21_V_per_m2": 4.66, "asymmetry": 0.89, "Vzz_axis": "towards a neighbouring La", "isotope": "59Co", "quadrupole_coupling_size_MHz": 47.3, "highest_NQR_line_MHz": 9.28}, "Ag": {"Vzz_1e21_V_per_m2": -5.67, "asymmetry": 0.84}, "N": {"Vzz_1e21_V_per_m2": 0.89, "asymmetry": 0.37, "isotope": "14N", "quadrupole_coupling_size_MHz": 0.438, "highest_NQR_line_MHz": 0.368}}}, "ground_state": {"method": "r²SCAN", "program": "dft", "energy_above_hull_meV_per_atom": 78, "magnetic_order": "ferromagnetic", "kind_of_order_is_decided_in_this_method": false}, "notes_on_the_results": {"notes": ["By Löwdin's projections, Co's d orbitals hold 8.02 electrons, and dxy + dx²−y² − (dxz + dyz)/2 − dz² is +0.01, with z along the axis of Vzz. These counts move charge from anions to cations, so they compare only between sites with like neighbours, and to about 0.03 electron. A positive imbalance makes Vzz more positive, but uneven p orbitals, which aren't counted, often outweigh it.", "At La1, La2, La3, Ag and N, a coarser mesh of k-points may change the gradient by up to a quarter, or by 0.04 × 10²¹ V/m² where it is small.", "Where the asymmetry is near 1, Vzz's sign and axis say little.", "The remaining notes are on the crystal's structure and ground state.", "The magnetic order is undecided, since the lowest states are too close to rank with confidence. DFT often gives a metal weak moments that the real one lacks, so this one's may not be real."]}, "run_times": {"this_property": ["r²SCAN single point with electric field gradients, 2 runs (20 atoms, spin-polarised): 8.6 min (168 k-points) and 11 min (350 k-points) on 16 vCPUs (Intel Xeon).", "r²SCAN single point (20 atoms, 168 k-points, spin-polarised): 8.6 min on 16 vCPUs (Intel Xeon).", "Together these used 7.5 vCPU-hours."]}}